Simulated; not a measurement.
{"formula": "VH2P3O10", "space_group": "P2_1/c", "property": "refractive index and optical absorption", "method": {"name": "r²SCAN+U by independent particles, moved to HSE06's gap, without excitons, local fields, phonons or spin–orbit coupling", "program": "dft", "known_error": "We have no test on magnets, and in our tests on 54 other crystals with direct gaps over 1.2 eV, it missed the refractive index measured below the gap by 3% on average."}, "notes": ["The onsets share the error of HSE06's gap. In our tests on seven magnetic oxides of Ti or V, HSE06's gap was 0.9 to 2.2 eV wider than the measured one.", "The remaining notes are on the crystal's structure and ground state.", "In our tests on oxides, the gap in r²SCAN with a U missed measured ones by 0.5 eV on average, and was about as often too wide as too narrow.", "r²SCAN+U can choose the wrong magnetic order, or give one to a crystal that really has none."], "caution": "Some of these results are doubtful; see the notes after them.", "values": {"refractive_index_at_long_wavelengths": 1.6, "electronic_permittivity": 2.56, "refractive_index_at_589_nm": 1.61, "refractive_index_at_589_nm_by_polarisation": {"at 22° from c": 1.59, "along b": 1.62, "at 45° from a": 1.63}, "birefringence_at_long_wavelengths": 0.038, "birefringence_at_589_nm": 0.042, "abbe_number": 54, "onset_of_direct_absorption_at_1_per_μm_eV": 3.53, "onset_above_band_gap_eV": 0.15, "onset_of_direct_absorption_at_10_per_μm_eV": 5.61, "direct_absorption_at_589_nm_per_μm": 0, "efficiency_of_an_ideal_solar_cell_0.5_μm_thick_by_direct_absorption_percent": 0.9}, "structure": {"cell": {"a": 7.393, "b": 8.873, "c": 12.409, "beta": 113.28}, "sites": [["V", "4e", 0.25, 0.0716, 0.2086], ["H", "4e", 0.2452, 0.6812, 0.8874], ["H", "4e", 0.2191, 0.1432, 0.4424], ["P", "4e", 0.1455, 0.1083, 0.7934], ["P", "4e", 0.2112, 0.6191, 0.4782], ["P", "4e", 0.3509, 0.1094, 0.6329], ["O", "4e", 0.0086, 0.1396, 0.076], ["O", "4e", 0.0713, 0.5761, 0.7506], ["O", "4e", 0.2021, 0.2283, 0.3169], ["O", "4e", 0.2005, 0.0857, 0.5054], ["O", "4e", 0.2278, 0.0411, 0.7039], ["O", "4e", 0.2626, 0.0202, 0.9105], ["O", "4e", 0.3038, 0.5827, 0.6056], ["O", "4e", 0.3201, 0.7422, 0.9564], ["O", "4e", 0.3974, 0.2272, 0.1652], ["O", "4e", 0.4717, 0.5109, 0.8417]], "relaxed_in": "r²SCAN+U (U = 1 eV on V)", "starting_structure": "a measured one from the Crystallography Open Database"}, "ground_state": {"method": "r²SCAN+U", "program": "dft", "energy_above_hull_meV_per_atom": 0, "magnetic_order": "ferromagnetic", "kind_of_order_is_decided_in_this_method": false}, "notes_on_the_results": {"notes": ["Every transition is moved up by 1.71 eV, which makes the least direct gap 3.38 eV, as in HSE06. That is also its band gap.", "The transition across r²SCAN+U's least direct gap, at Γ, is forbidden or nearly so: its Kane energy 2|p|²/m is under 0.01 eV. No transition at that point up to 3.0 eV higher has a mean Kane energy of 1 eV.", "Some polarisation reaches 1 per μm at 3.41 eV, and at 3.62 eV all of them do, a spread of 0.21 eV. The first polarisation lies nearly perpendicular to the bc plane and the last at 32° from c, 68° apart. In between, the strongest absorption falls back to 1.2 per μm, at 3.50 eV.", "Up to 10 eV, the mean ε₂, smoothed by 0.1 eV, has peaks of 0.72 at 5.7 eV, 0.61 at 6.9 eV, 1.3 at 8.8 eV and 1.2 at 9.4 eV.", "The shift exceeds the gap that it corrects, so the strength of the absorption near the edge is uncertain. Where that absorption is strong, the index is uncertain too, even at long wavelengths. In a magnet one shift for all transitions is crude, and those within an ion's own shell, which colour many such crystals, are missing.", "The remaining notes are on the crystal's structure and ground state.", "The magnetic order is undecided, since the lowest states are too close to rank with confidence.", "The gap depends on the order: in r²SCAN+U and on the same k-points, another state, with opposed spins and no net moment, has a gap that is 0.05 eV wider."]}, "run_times": {"this_property": ["HSE06 single point with band energies (64 atoms, 12 k-points, bands at 8 k-points, spin-polarised): 81 s on 32 vCPUs (AMD EPYC).", "r²SCAN+U single point with independent-particle optics (64 atoms, 60 k-points, 374 bands, k·p interpolation between the k-points, spin-polarised): 3.4 min on 16 vCPUs (AMD EPYC).", "r²SCAN+U single point with independent-particle optics (64 atoms, 60 k-points, 1 k-point for the optics, 106 empty bands, spin-polarised): 3.8 min on 16 vCPUs (AMD EPYC).", "Together these used 2.6 vCPU-hours."]}}